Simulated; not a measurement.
{"formula": "C16H17NO3S", "space_group": "P-1", "property": "effective masses", "method": {"name": "r²SCAN+rVV10 without spin–orbit coupling or phonons, as the bare bands' conductivity masses, averaged over each edge's carriers at 300 K", "program": "The DFT code and BoltzTraP2 26.3.1"}, "notes": ["A carrier's mass is the harmonic mean over directions.", "The distance to the next band is the least at one k-point, among the states within 0.1 eV of the edge.", "A density-of-states mass gives the effective density of states at 300 K, and can lie under the conductivity mass where a band isn't parabolic.", "Values are capped at 50 mₑ. A heavier mass is only rough, and the interpolation's noise can make it far too light.", "Coordinates of k are in the reciprocal axes of the conventional cell.", "The remaining notes are on the crystal's structure and ground state.", "In a crystal of molecules, the gap in r²SCAN+rVV10 was typically 35 to 45% narrower than by G₀W₀ in our tests."], "structure": {"cell": {"a": 7.903, "b": 9.672, "c": 10.047, "alpha": 73.88, "beta": 82.89, "gamma": 74.82}, "sites": [["C", "2i", 0.0056, 0.0587, 0.287], ["C", "2i", 0.0453, 0.3184, 0.9027], ["C", "2i", 0.0487, 0.1887, 0.8674], ["C", "2i", 0.0736, 0.8362, 0.6364], ["C", "2i", 0.0782, 0.4411, 0.8014], ["C", "2i", 0.0872, 0.1792, 0.7303], ["C", "2i", 0.103, 0.042, 0.6898], ["C", "2i", 0.1131, 0.4336, 0.6642], ["C", "2i", 0.1191, 0.3034, 0.6291], ["C", "2i", 0.1768, 0.0467, 0.2121], ["C", "2i", 0.226, 0.8724, 0.5711], ["C", "2i", 0.358, 0.8071, 0.4783], ["C", "2i", 0.3683, 0.5242, 0.303], ["C", "2i", 0.4131, 0.7507, 0.9245], ["C", "2i", 0.4408, 0.6353, 0.3423], ["C", "2i", 0.4785, 0.1345, 0.1065], ["H", "2i", 0.0238, 0.7457, 0.6277], ["H", "2i", 0.0181, 0.3229, 1.0099], ["H", "2i", 0.0248, 0.0935, 0.9468], ["H", "2i", 0.0753, 0.5422, 0.8293], ["H", "2i", 0.138, 0.5283, 0.5837], ["H", "2i", 0.1495, 0.2973, 0.5224], ["H", "2i", 0.2454, 0.5765, 0.2516], ["H", "2i", 0.3039, 0.7797, 0.9974], ["H", "2i", 0.3442, 0.0454, 0.5739], ["H", "2i", 0.3465, 0.4353, 0.3929], ["H", "2i", 0.3597, 0.7463, 0.831], ["H", "2i", 0.4606, 0.7255, 0.253], ["H", "2i", 0.4631, 0.4738, 0.231], ["H", "2i", 0.4284, 0.1289, 0.0122], ["H", "2i", 0.4455, 0.9761, 0.8444], ["H", "2i", 0.4354, 0.415, 0.6076], ["H", "2i", 0.4914, 0.6404, 0.972], ["O", "2i", 0.2424, 0.9541, 0.1476], ["O", "2i", 0.3149, 0.6997, 0.4403], ["O", "2i", 0.4937, 0.8476, 0.4371], ["N", "2i", 0.2405, -0.0033, 0.605], ["S", "2i", 0.2895, 0.1814, 0.2221]], "relaxed_in": "r²SCAN+rVV10", "starting_structure": "a measured one from the Crystallography Open Database"}, "values": {"electron_mass_mₑ": 13, "electron_masses_by_direction_mₑ": {"at 23° from the normal to the bc plane": 8.5, "at 7° from [011]": 15, "at 15° from [1−11]": 23}, "electron_density_of_states_mass_mₑ": 10, "effective_density_of_conduction_states_at_300_K_per_cm3": 8e+20, "conduction_bottom_at": "near k = (0.08, 0.49, 0.44)", "distance_to_the_next_conduction_band_eV": 0.0, "hole_mass_mₑ": 28, "hole_masses_by_direction_mₑ": {"at 2° from a": 11, "at 22° from b": "over 50", "at 16° from the normal to the ab plane": "over 50"}, "hole_density_of_states_mass_mₑ": 12, "effective_density_of_valence_states_at_300_K_per_cm3": 1e+21, "valence_top_at": "near k = (0.08, 0.49, 0.44)", "distance_to_the_next_valence_band_eV": 0.27}, "ground_state": {"method": "r²SCAN+rVV10", "program": "dft", "energy_above_hull_meV_per_atom": 164, "magnetic_order": "none"}, "notes_on_the_results": {"notes": ["Holes, whose edge lies at a point near k = (0.08, 0.49, 0.44): 11.2 mₑ at 2° from a, 79 at 22° from b and 220 at 16° from the normal to the ab plane, with a harmonic mean of 28.2. Their density-of-states mass, with all bands and valleys, is 11.8 mₑ. At the edge's own wavevector, the next band lies 0.28 eV lower. Among the states within 0.1 eV of the edge, that vertical distance falls to about 0.27 eV.", "The remaining notes are on the crystal's structure and ground state.", "Its volume ends 9% smaller than in the measured structure from which it began. The calculation leaves out thermal and zero-point expansion."], "on_the_method": {"known_error": "We have no test on crystals of molecules or on bands as narrow as its electrons' and holes', whose masses depend strongly on the functional, and whose real carriers often hop as small polarons."}}, "run_times": {"this_property": ["r²SCAN+rVV10 single point with band energies, 6 runs (76 atoms, 12 k-points): from 16 s (bands at 2 k-points) to 2.2 min (bands at 320 k-points) on 16 vCPUs (Intel Xeon), summing to 8.3 min.", "BoltzTraP2, band interpolation and Boltzmann transport (76 atoms, 8 bands, 373 irreducible k-points): 4 s on 4 vCPUs (AMD EPYC).", "Together these used 2.2 vCPU-hours."]}}